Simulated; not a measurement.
{"formula": "Sr4Au2O", "space_group": "I4/mmm", "property": "Bader charges", "method": {"name": "r²SCAN, with Bader's analysis of the density", "program": "our DFT code", "known_error": "In our tests on over 100 crystals, our DFT code's and VASP's mean charges of an element differed by 0.01 e in the median, and by about 0.3 e at most, in perchlorates, where our DFT code's match a calculation with all the electrons."}, "notes": ["A Bader charge is not an oxidation state: in a salt it's usually smaller, and in an alloy it also counts how the atoms share the space.", "Our own script averages the atoms' charges, and gives any maximum of the density on a bond between two like atoms of a non-metal or metalloid to those atoms.", "Electrons between the atoms, as in an electride, count as an atom's unless the density has a maximum there.", "The values leave out spin–orbit coupling."], "structure": {"cell": {"a": 4.948, "c": 16.33}, "sites": [["Sr", "4c", 0, 0.5, 0], ["Sr", "4e", 0, 0, 0.1748], ["Au", "4e", 0, 0, 0.3675], ["O", "2a", 0, 0, 0]], "relaxed_in": "r²SCAN", "starting_structure": "a calculated one from the Alexandria database"}, "values": {"mean_charges_e": {"Sr": 1.35, "Au": -1.92, "O": -1.56}, "mean_basin_volumes_Å3": {"Sr": 21.1, "Au": 49.2, "O": 17.0}}, "ground_state": {"method": "r²SCAN", "program": "our DFT code", "energy_above_hull_meV_per_atom": 72, "magnetic_order": "none"}, "run_times": {"this_property": ["Our DFT code, r²SCAN single point with Bader charges (7 atoms, 512 k-points): 17 s on 4 vCPUs (AMD EPYC)."]}}